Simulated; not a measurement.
{"formula": "Ti8Au2C3N3", "space_group": "P-3m1", "property": "plasma frequency and Fermi velocity", "method": {"name": "r²SCAN", "program": "The DFT code and BoltzTraP2 26.3.1", "known_error": "In our tests on 28 metals, its plasma frequencies missed the measured ones by 13% in the median and were mostly too high, most of all in the magnets Fe and FeSn, at 1.7 and 2.6 times the measured."}, "notes": ["BoltzTraP2 interpolated the bands from 864 irreducible k-points. The sums over the Fermi surface are at 300 K, without spin–orbit coupling. The plasma frequency is Drude's, unscreened. All electrons are taken to have one mean free path λ, which isn't calculated. Correlations that make electrons heavier are left out."], "values": {"plasma_frequency_eV": 2.23, "rms_fermi_velocity_1e5_m_per_s": 3.28, "resistivity_times_mean_free_path_1e-16_ohm_m2": 34.3, "lowest_plasma_frequency_eV": 1.41, "highest_plasma_frequency_eV": 2.54, "resistivity_times_mean_free_path_along_best_axis_1e-16_ohm_m2": 26.7, "resistivity_times_mean_free_path_along_worst_axis_1e-16_ohm_m2": 80.2}, "structure": {"cell": {"a": 3.04, "c": 23.374}, "sites": [["Ti", "2c", 0, 0, 0.1559], ["Ti", "2c", 0, 0, 0.3482], ["Ti", "2d", "1/3", "2/3", 0.0518], ["Ti", "2d", "1/3", "2/3", 0.447], ["Au", "2d", "1/3", "2/3", 0.2522], ["C", "1a", 0, 0, 0], ["C", "2d", "1/3", "2/3", 0.8906], ["N", "1b", 0, 0, 0.5], ["N", "2d", "1/3", "2/3", 0.6043]], "relaxed_in": "r²SCAN", "starting_structure": "a calculated one from the Open Quantum Materials Database"}, "ground_state": {"method": "r²SCAN", "program": "dft", "energy_above_hull_meV_per_atom": 46, "magnetic_order": "none"}, "notes_on_the_results": {"notes": ["The plasma frequency is 2.54 eV in the ab plane and 1.41 along c, with a root mean square of 2.23. On their own k-mesh, these sums have 0.21 states per eV and atom at the Fermi level.", "The resistivity times λ is 26.7 × 10⁻¹⁶ Ω m² in the ab plane and 80.2 along c, with a harmonic mean of 34.3."]}, "run_times": {"this_property": ["r²SCAN single point with band energies, 7 runs (16 atoms, 338 k-points): from 9 s (bands at 54 k-points) to 31 s (bands at 864 k-points) on 16 vCPUs (AMD EPYC), summing to 2.4 min.", "BoltzTraP2, band interpolation and Boltzmann transport, 4 runs (16 atoms, 7 bands): from 3 s (54 irreducible k-points) to 8 s (864 irreducible k-points) on 4 vCPUs (AMD EPYC), summing to 20 s.", "Together these used 39 vCPU-minutes."]}}